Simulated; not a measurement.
{"formula": "BiAlO3", "space_group": "Pcca", "property": "spin–orbit splittings at the band edges", "method": {"name": "r²SCAN with spin–orbit coupling", "program": "dft", "known_error": "In our tests on 11 semiconductors with no atom heavier than tellurium, r²SCAN's split-off energies were typically 5% under the measured ones (in Carrier and Wei, arXiv:cond-mat/0403409), while its gaps are usually too narrow, and its spin splittings have had only one test against measurement (Sakano et al., arXiv:1205.3005)."}, "notes": ["The bands, and so the gap, were made self-consistent with spin–orbit coupling, with no atom moved.", "The crystal has an inversion, which with time reversal keeps every level twofold, so no band's spins are split.", "Coordinates of k are in the reciprocal axes of the conventional cell.", "The remaining notes are on the crystal's structure and ground state.", "With spin–orbit coupling a gap in r²SCAN is usually too narrow, so it needn't be nearer the real one than the gap without."], "structure": {"cell": {"a": 5.335, "b": 5.052, "c": 9.905}, "sites": [["Bi", "4d", 0.25, 0, 0.1094], ["Al", "4e", 0.25, 0.5, 0.3536], ["O", "4c", 0, 0.3842, 0.25], ["O", "8f", 0.1091, 0.2356, 0.9443]], "relaxed_in": "r²SCAN", "starting_structure": "a guess, made by putting other elements into another crystal's structure, and relaxing or resizing it with learned potentials"}, "values": {"r²SCAN_gap_without_the_coupling_eV": 2.82, "r²SCAN_gap_with_the_coupling_eV": 2.57, "valence_top_at": "near k = (0.33, 0, 0)", "conduction_bottom_at": "zone-boundary point k = (0, 0.5, 0)", "valence_spin_splitting_meV": 0, "valence_spin_splitting_coefficient_α_eV_Å": 0, "conduction_spin_splitting_meV": 0, "conduction_spin_splitting_coefficient_α_eV_Å": 0}, "ground_state": {"method": "r²SCAN", "program": "dft", "energy_above_hull_meV_per_atom": 46, "magnetic_order": "none"}, "notes_on_the_results": {"notes": ["Without the coupling, neither edge is a threefold level that lies clear of the other bands, so no split-off energy is given.", "The remaining notes are on the crystal's structure and ground state.", "Without spin–orbit coupling, a wide gap in r²SCAN of an oxide of Bi is typically within about 10% of the measured edge of absorption."]}, "run_times": {"this_property": ["r²SCAN+SOC single point with band energies (20 atoms, 36 k-points, with a search for the band edges over many further k-points): 13 s on 16 vCPUs (AMD EPYC)."]}}